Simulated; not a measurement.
{"formula": "CsPbMoF6", "space_group": "Imma", "property": "electric field gradients and quadrupole couplings", "method": {"name": "r²SCAN+U (U = 2.7 eV on Mo)", "program": "dft", "known_error": "In our tests on 74 crystals, none a known magnet or with a U, 83 quadrupole couplings lay typically 10% from the measured ones, but small ones can be far off, and in four salts with nearly degenerate d orbitals Fe's Mössbauer splittings were mostly 1.6 to 3 times too large."}, "notes": ["The gradients are for atoms at rest. Vzz is the tensor's principal value of largest size. A coupling is the size of eQVzz/h, for the isotope's tabulated quadrupole moment Q (Stone, IAEA, INDC(NDS)-0833, 2021). A site's number counts its element's sites in the structure's order.", "Spin–orbit coupling is left out, which can move the gradients at and beside Pb. In our tests it moved some heavy elements' by next to nothing, and Bi's in Bi₂Se₃ by over half.", "We haven't compared a gradient at Pb with measurement, so the known error doesn't cover it.", "The gradients are those of the magnetic state, whose order, uneven filling of the orbitals or slight distortion can give a site a gradient or an asymmetry that the structure's symmetry forbids. Where it makes a site's atoms differ, the largest is given. An NQR line leaves out the hyperfine field of that order, which would split it.", "The remaining notes are on the crystal's structure and ground state.", "The gap in r²SCAN+U may be too narrow, but a U on Mo or W can also open a gap in a crystal that is really a metal.", "r²SCAN+U can choose the wrong magnetic order, or give one to a crystal that really has none."], "caution": "Some of these results are doubtful; see the notes after them.", "structure": {"cell": {"a": 7.768, "b": 8.198, "c": 10.881}, "sites": [["Cs", "4e", 0, 0.25, 0.5991], ["Pb", "4a", 0, 0, 0], ["Mo", "4c", 0.25, 0.25, 0.25], ["F", "4e", 0, 0.25, 0.1821], ["F", "4e", 0, 0.25, 0.8852], ["F", "16j", 0.2232, 0.074, 0.3823]], "relaxed_in": "r²SCAN+U (U = 2.7 eV on Mo)", "starting_structure": "a calculated one from the Alexandria database"}, "values": {"sites": {"Cs": {"Vzz_1e21_V_per_m2": 3.67, "asymmetry": 0.99, "isotope": "133Cs", "quadrupole_coupling_size_MHz": 0.304, "highest_NQR_line_MHz": 0.058}, "Pb": {"Vzz_1e21_V_per_m2": -20.9, "asymmetry": 0.79}, "Mo": {"Vzz_1e21_V_per_m2": 9.8, "asymmetry": 0.06, "isotope": "95Mo", "quadrupole_coupling_size_MHz": 5.21, "highest_NQR_line_MHz": 1.56}, "F1": {"Vzz_1e21_V_per_m2": 7.91, "asymmetry": 0.51}, "F2": {"Vzz_1e21_V_per_m2": 2.83, "asymmetry": 0.84}, "F3": {"Vzz_1e21_V_per_m2": 6.66, "asymmetry": 0.48}}}, "ground_state": {"method": "r²SCAN+U", "program": "dft", "energy_above_hull_meV_per_atom": 19, "magnetic_order": "ferromagnetic", "kind_of_order_is_decided_in_this_method": false}, "notes_on_the_results": {"notes": ["Where the asymmetry is near 1, Vzz's sign and axis say little.", "The remaining notes are on the crystal's structure and ground state.", "The magnetic order is undecided, since the lowest states are too close to rank with confidence.", "The gap depends on the order: in r²SCAN+U and on the same k-points, another state, with opposed spins and no net moment, has a gap that is 0.14 eV wider."]}, "run_times": {"this_property": ["r²SCAN+U single point with electric field gradients (18 atoms, 128 k-points, spin-polarised): 26 s on 16 vCPUs (Intel Xeon)."]}}